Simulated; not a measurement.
{"formula": "TlInPuCl6", "space_group": "Pc", "property": "orbital make-up of the electronic states", "method": {"name": "r²SCAN+U (U = 1 eV on Pu), with Löwdin's projections of the states", "program": "dft", "known_error": "We haven't tested it with a U on an f shell, and without a U another choice of orbitals often changes a share by 10 to 60% of itself, and typically moves a centre by 0.1 eV, or by 0.3 for an early metal's d and 0.7 for a metal's p."}, "notes": ["The DFT code projects the states on free atoms' orbitals, made orthogonal by Löwdin's method, and our own script averages over energy, so counts and shares are approximate.", "A shell's centre is the mean energy of the middle 80% of its filled states, over all its element's atoms, and its marks are the means around their 10% and 90% points. Its count includes its share of the bonds, so a formally empty shell has one too.", "Energies are from the valence-band top, and states are counted down to −12 eV, or −17 for Tl 6s, Tl 6p, In 5s, In 5p, Pu 6d and Cl 3p. A shell may have gaps between its marks, so its centre is a mean and needn't be a level. Weight in a distant band can pull a mark far out, and the centre too.", "The U lowers the filled states of the shell that it acts on and raises the empty ones, so these figures depend on its size.", "In reality the 5f states of Pu are much changed by spin–orbit coupling and by correlation, which are left out, so their figures are only a rough guide.", "The shares of the highest filled and the lowest empty state are means over any states that are degenerate with them. Those within 0.3 eV can differ, since a flatter band nearby can outweigh that state.", "The rest of the states lies in shells that aren't named, such as most elements' outer s, or in no orbital, as between the atoms. Most metals' empty p shells aren't projected on, so their neighbours' counts and shares take in part of that weight.", "The d shell of Pu is wide enough to take in part of the neighbours' states, so its weight in the filled states can be too high.", "These states are calculated without spin–orbit coupling, which would split In 5p and Tl 6p.", "The remaining notes are on the crystal's structure and ground state.", "r²SCAN+U can choose the wrong magnetic order, or give one to a crystal that really has none."], "caution": "The crystal's structure or ground state is in some doubt; see the notes after the results.", "structure": {"cell": {"a": 7.32, "b": 5.755, "c": 14.553, "beta": 118.99}, "sites": [["Tl", "2a", 0, 0.0007, 0], ["In", "2a", 0.32, 0.4333, 0.8295], ["Pu", "2a", 0.6634, 0.2478, 0.1661], ["Cl", "2a", 0.0045, 0.0093, 0.2792], ["Cl", "2a", 0.3201, 0.4785, 0.049], ["Cl", "2a", 0.4311, 0.0043, 0.7178], ["Cl", "2a", 0.5472, 0.0059, 0.9944], ["Cl", "2a", 0.7765, 0.4887, 0.3368], ["Cl", "2a", 0.896, 0.4932, 0.1125]], "relaxed_in": "r²SCAN+U (U = 1 eV on Pu)", "starting_structure": "a calculated one from the Alexandria database"}, "values": {"filled_shells": {"Tl 6s": {"electrons_per_atom": 2.0, "centre_eV": -3.18, "lower_mark_eV": -4.4, "upper_mark_eV": -0.9}, "Tl 6p": {"electrons_per_atom": 0.6, "centre_eV": null, "lower_mark_eV": null, "upper_mark_eV": -1.5}, "In 5s": {"electrons_per_atom": 1.9, "centre_eV": -1.44, "lower_mark_eV": -3.8, "upper_mark_eV": -0.1}, "In 5p": {"electrons_per_atom": 0.6, "centre_eV": null, "lower_mark_eV": null, "upper_mark_eV": -1.4}, "Pu 6d": {"electrons_per_atom": 2.2, "centre_eV": null, "lower_mark_eV": null, "upper_mark_eV": -1.9}, "Pu 5f": {"electrons_per_atom": 4.8, "centre_eV": -2.05, "lower_mark_eV": -2.8, "upper_mark_eV": -0.8}, "Cl 3p": {"electrons_per_atom": 5.3, "centre_eV": -2.0, "lower_mark_eV": -3.3, "upper_mark_eV": -1.0}}, "shares_within_0.3_eV_of_the_valence_band_top_percent": {"In 5s": 50, "Cl 3p": 40, "Pu 5f": 6, "Pu 6d": 1, "In 5p": 1, "the rest": 2}, "shares_within_0.3_eV_of_the_conduction_band_bottom_percent": {"Pu 5f": 86, "Cl 3p": 12, "the rest": 1}, "shares_of_the_highest_filled_state_percent": {"Cl 3p": 41, "In 5s": 41, "Pu 5f": 14, "Tl 6s": 2, "Pu 6d": 1, "the rest": 1}, "shares_of_the_lowest_empty_state_percent": {"Pu 5f": 92, "Cl 3p": 6, "the rest": 1}, "other_spins_edge_below_the_valence_band_top_eV": 0.09, "other_spins_edge_above_the_conduction_band_bottom_eV": 1.1, "top_and_bottom_have_opposite_spins": false}, "ground_state": {"method": "r²SCAN+U", "program": "dft", "energy_above_hull_meV_per_atom": 155, "magnetic_order": "ferromagnetic", "kind_of_order_is_decided_in_this_method": false}, "notes_on_the_results": {"notes": ["Part of Tl 6p lies far down, among the s bands, which pull its lower mark down to −14.2 eV, and can pull its centre too, which comes out at −4.55 eV, so neither is given as a value.", "Part of In 5p lies far down, among the s bands, which pull its lower mark down to −14.2 eV, and can pull its centre too, which comes out at −4.44 eV, so neither is given as a value.", "Part of Pu 6d lies far down, among the s bands, which pull its lower mark down to −14.3 eV, and can pull its centre too, which comes out at −5.41 eV, so neither is given as a value.", "The remaining notes are on the crystal's structure and ground state.", "The crystal's relaxation moved far from the starting structure.", "The crystal's relaxation began in space group P4_2nm with 18 atoms in the primitive cell, and didn't keep that symmetry.", "The ground state's moments on plutonium are the spins alone, without the orbital moments that spin–orbit coupling brings. The real moments on plutonium, and their order, may be quite different, or they may vanish.", "The magnetic order is undecided, since the lowest states are too close to rank with confidence.", "The electrons with a U may settle in several states, and this is the lowest that a search found in this cell. An order of f orbitals can distort a crystal far more here than it really does."]}, "run_times": {"this_property": ["r²SCAN+U single point with density of states (18 atoms, 60 k-points, 400-point k-mesh for the density of states, spin-polarised): 6.2 min on 16 vCPUs (Intel Xeon)."]}}